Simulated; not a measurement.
{"material": "amorphous Si₉₄Zn₆ oxide", "nominal_atomic_percent": {"O": 65.99, "Si": 31.97, "Zn": 2.04}, "how_its_cells_were_made": "The learned potential PET-MAD-S 1.6 cooled 6 melts of about 100 atoms (starting temperature 4400 to 4500 K) at 97 to 99 K/ps, with its pressure corrected to DFT's, to 45% of their starting temperature, and then to 300 K in a few ps. VASP, in r²SCAN+rVV10 without spin, then relaxed each glass's atoms and volume at 0 K. Springs kept the hot anions from pairing. So fast a quench leaves more disorder than a real glass has, and the composition may really crystallise or unmix.", "cell": "Number 4 of 6. One cell's values scatter about the glass's.", "atoms_in_the_cell": {"O": 66, "Si": 32, "Zn": 2}, "structure": {"method": "A learned potential's quench, last relaxed in r²SCAN+rVV10 by our DFT code.", "cubic_cell_side_angstrom": 11.223, "positions_angstrom": {"O": [[1.78, 5.69, 2.7], [9.67, 5.5, 1.96], [7.88, 7.48, 1.99], [8.92, 3.39, 3.3], [7.57, 1.22, 2.8], [0.26, 6.96, 10.17], [3.82, 10.2, 3.22], [9.4, 5.18, 6.07], [3.27, 9.87, 7.96], [10.87, 3.08, 1.64], [7.08, 4.8, 7.15], [3.17, 8.95, 5.5], [9.83, 3.52, 8.08], [5.85, 4.32, 2.84], [2.76, 2.9, 6.34], [9.29, 1.22, 4.83], [10.01, 4.63, 10.46], [2.45, 5.25, 5.21], [8.99, 6.89, 11.01], [0.64, 1.58, 5.42], [2.12, 8.85, 10.13], [10.3, 0.22, 7.06], [6.0, 2.89, 8.46], [0.7, 8.0, 3.77], [2.17, 0.29, 9.68], [6.23, 0.72, 9.76], [9.73, 6.17, 8.43], [5.67, 11.09, 4.75], [1.49, 1.5, 0.67], [4.24, 4.79, 7.41], [9.49, 10.97, 9.69], [7.03, 2.8, 4.82], [8.55, 9.77, 0.7], [11.0, 9.4, 11.13], [3.24, 7.7, 3.13], [11.09, 10.45, 4.69], [7.66, 9.63, 5.49], [4.67, 4.78, 0.53], [7.95, 0.9, 7.91], [2.91, 5.98, 9.45], [2.12, 3.13, 3.82], [7.13, 5.48, 4.71], [7.29, 5.14, 0.82], [10.26, 0.52, 0.91], [7.78, 7.26, 6.59], [4.9, 1.48, 2.87], [8.18, 2.66, 9.88], [1.5, 7.99, 7.31], [4.12, 7.45, 7.52], [3.15, 0.89, 4.78], [6.34, 2.69, 0.96], [2.36, 3.03, 9.89], [4.02, 1.4, 11.12], [5.57, 5.65, 9.11], [11.18, 4.5, 3.92], [7.17, 9.78, 2.94], [4.85, 4.07, 5.16], [10.76, 2.23, 10.31], [9.92, 8.28, 5.51], [9.73, 9.07, 2.94], [8.79, 9.44, 7.74], [1.38, 7.77, 1.2], [4.37, 10.16, 10.34], [5.99, 0.08, 0.99], [0.63, 5.03, 7.33], [5.46, 8.48, 4.4]], "Si": [[10.69, 8.94, 4.23], [10.03, 6.18, 10.02], [7.12, 1.79, 9.0], [8.33, 9.03, 2.12], [2.96, 10.11, 9.52], [2.94, 8.56, 7.05], [1.74, 7.32, 2.7], [5.14, 0.26, 10.85], [11.14, 1.86, 0.62], [4.37, 0.35, 3.9], [9.13, 11.0, 8.1], [3.9, 8.81, 4.08], [8.24, 2.1, 3.98], [8.58, 8.63, 6.36], [0.89, 8.27, 10.99], [5.86, 4.43, 8.07], [10.62, 0.55, 5.5], [9.69, 3.24, 9.66], [5.98, 4.26, 1.23], [2.12, 2.07, 5.08], [3.5, 4.27, 5.97], [7.89, 5.73, 6.1], [10.19, 4.13, 2.68], [8.43, 6.21, 1.17], [1.57, 4.66, 3.93], [6.24, 4.15, 4.35], [4.15, 6.2, 8.49], [2.49, 1.6, 10.6], [6.22, 1.39, 1.91], [9.81, 10.49, 11.2], [6.5, 9.73, 4.4], [10.29, 4.95, 7.42]], "Zn": [[1.29, 6.46, 8.34], [3.3, 4.38, 10.66]]}}, "density": {"method": "The volume that VASP's r²SCAN+rVV10 gave after the learned potential's quench.", "known_error": "It was 4% from the measured density (root mean square) in 45 oxide glasses and dense films.", "g_per_cm3": 2.45}, "thermal_conductivity": {"method": "Calculated by the harmonic theory of Allen and Feldman, in r²SCAN+rVV10 without spin, by our plane-wave PAW DFT code. That relaxed the cell's atoms again at its volume, to 0.003 eV/Å, and found its force constants by perturbation theory, at 500 eV and Γ. They were interpolated to 4×4×4 wavevectors, with the long-ranged forces of the Born charges. A mode's diffusivity sums its couplings to the others by the heat flux, and we gave that sum's delta function a Gaussian's standard deviation of 1.5 meV, which is four spacings of the lower half of the modes. The modes have Bose–Einstein statistics, and the structure is frozen at every temperature. Anharmonicity, the long free paths of sound waves, any electrons' heat and a film's interfaces are left out.", "known_error": "It usually reads low, and it failed its check on films. For about 55 bulk oxide glasses at room temperature, it gave a median 0.8 of the measured value, and 0.65 to 1.1 for eight in ten. About a quarter of those were measured as diffusivities, which we multiplied by our own heat capacities. For 19 oxide and nitride films the median was 0.8 too, but that range was 0.5 to 1.6, and it predicted the changes between one laboratory's films no better than assuming none. In–Zn and In–Ga–Zn oxides read 0.45 to 0.75, and no oxide of Hf or Zr could be checked. Other temperatures are nearly unchecked, and the cold values can be much lower still, as Si₃N₄'s was at 100 K.", "at_300_k_w_per_m_k": 0.944, "along_x_y_and_z_at_300_k_w_per_m_k": [0.957, 1.02, 0.852], "by_temperature_w_per_m_k": {"100 K": 0.473, "150 K": 0.655, "200 K": 0.782, "250 K": 0.874, "300 K": 0.944, "400 K": 1.04, "500 K": 1.1, "600 K": 1.14}}, "dielectric_response": {"method": "Perturbation theory in r²SCAN+rVV10 by our DFT code, on a shifted 2×2×2 mesh, with the ions' part from the harmonic modes at Γ. One soft mode can dominate that part in a cell.", "known_error": "These weren't themselves checked against measurements. In 356 oxide cells both constants were a median 2% above those of a method in VASP, whose static constant erred by about 25% against measured oxides. That one was 1.6 to 1.8 times too high for five of nine films with much La or Zr, and only 0.4 to 0.6 of the four highest measured constants, those of Nb₂O₅, SrTa₂O₆, LaLuO₃ and a bismuth borate.", "electronic_dielectric_constant": 2.26, "static_dielectric_constant": 4.17, "mean_born_charges_e": {"O": -1.62, "Si": 3.22, "Zn": 1.84}}, "run_times": ["r²SCAN+rVV10 relaxation, perturbation theory with a field and Allen–Feldman sums in our DFT code (100 atoms): 460 s on 16 vCPUs (AMD EPYC)."]}